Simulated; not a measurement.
{"formula": "Ba2GeS4", "space_group": "P2_1/m", "property": "spin–orbit splittings at the band edges", "method": {"name": "r²SCAN with spin–orbit coupling", "program": "dft", "known_error": "In our tests on 11 semiconductors with no atom heavier than tellurium, r²SCAN's split-off energies were typically 5% under the measured ones (in Carrier and Wei, arXiv:cond-mat/0403409), while its gaps are usually too narrow, and its spin splittings have had only one test against measurement (Sakano et al., arXiv:1205.3005)."}, "notes": ["The bands, and so the gap, were made self-consistent with spin–orbit coupling, with no atom moved.", "The crystal has an inversion, which with time reversal keeps every level twofold, so no band's spins are split.", "The remaining notes are on the crystal's structure and ground state.", "The gap in r²SCAN+rVV10 is typically 20 to 30% too narrow, by our tests."], "values": {"r²SCAN_gap_without_the_coupling_eV": 2.85, "r²SCAN_gap_with_the_coupling_eV": 2.85, "valence_top_at": "Γ", "conduction_bottom_at": "Γ", "valence_spin_splitting_meV": 0, "valence_spin_splitting_coefficient_α_eV_Å": 0, "conduction_spin_splitting_meV": 0, "conduction_spin_splitting_coefficient_α_eV_Å": 0}, "structure": {"cell": {"a": 6.7, "b": 6.789, "c": 8.904, "beta": 109.34}, "sites": [["Ba", "2e", 0.208, 0.25, 0.0417], ["Ba", "2e", 0.2944, 0.25, 0.5795], ["Ge", "2e", 0.7954, 0.25, 0.2143], ["S", "2e", 0.5838, 0.25, 0.3594], ["S", "2e", 0.6386, 0.25, 0.951], ["S", "4f", -0.008, 0.0061, 0.7241]], "relaxed_in": "r²SCAN+rVV10", "starting_structure": "a calculated one from the Open Quantum Materials Database"}, "ground_state": {"method": "r²SCAN+rVV10", "program": "dft", "energy_above_hull_meV_per_atom": 0, "magnetic_order": "none"}, "notes_on_the_results": {"notes": ["Without the coupling, neither edge is a threefold level that lies clear of the other bands, so no split-off energy is given."]}, "run_times": {"this_property": ["r²SCAN single point, 2 runs (14 atoms): 12 s (24 k-points) and 26 s (96 k-points) on 4 vCPUs (AMD EPYC).", "r²SCAN single point with band energies (14 atoms, 24 k-points, bands at 84 k-points): 16 s on 16 vCPUs (AMD EPYC).", "r²SCAN single point with band energies (14 atoms, 24 k-points, bands at 21 k-points): 18 s on 4 vCPUs (AMD EPYC).", "r²SCAN+SOC single point with band energies (14 atoms, 24 k-points, with a search for the band edges over many further k-points): 18 s on 16 vCPUs (AMD EPYC).", "Together these used 13 vCPU-minutes."]}}